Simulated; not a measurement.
{"material": "A free film of polar orthorhombic (Pca2₁) ZrO2 with (111) faces, 8 layers of cations thick, at its crystal's own lattice, with 1 × (F⁻ added on the polarisation's positive face and O replaced by F on its negative one) in the cell", "series": ["A free film of polar orthorhombic (Pca2₁) ZrO2 with (111) faces, at its crystal's own lattice, with 1 × (F⁻ added on the polarisation's positive face and O replaced by F on its negative one) in the cell. What changes is the thickness.", "A free film of polar orthorhombic (Pca2₁) ZrO2 with (111) faces, 8 layers of cations thick, at its crystal's own lattice. What changes is what cancels the polarisation's bound charge.", "A free film of a compound in the phase polar orthorhombic (Pca2₁) with (111) faces, 8 layers of cations thick, at its crystal's own lattice, with 1 × (F⁻ added on the polarisation's positive face and O replaced by F on its negative one) in the cell. What changes is the compound."], "method": "Plane-wave PAW DFT in VASP 6.6.1, with static nuclei and a 600 eV cutoff, on a neutral periodic film of Zr32O63F2 with 14 Å of vacuum and a dipole correction. It was cut from the crystal's r²SCAN+rVV10 structure (indexed on a cell of 5.273, 5.062 and 5.085 Å at 90.0°, 90.0° and 90.0°), with a face of 7.175 × 7.310 Å at 60.8°. Energies are on a 1×2 k-mesh that is shifted off Γ. Levels are on a 2×2 one with Γ, which can miss a band's edge, and so are HSE06's energies, as differences from r²SCAN+rVV10's. One-shot HSE06 is HSE06's energy and levels on r²SCAN+rVV10's orbitals, without self-consistency. There is no vibrational energy, substrate or electrode. The learned potential PET-MAD, with an electrostatic term of ours, relaxed 768 arrangements of a face on 1 cut of the crystal, with the inside held, and then 37 whole films. It also relaxed 1 start made from the forms that like films take at another thickness or strain, in a smaller cell or in a like compound. With steps from PET-MAD, r²SCAN+rVV10 relaxed 3 structures, and this is the lowest that keeps the phase. The others ended +0.00 and +0.20 eV from it. No larger cell was searched, and no other phase unless this film or a like one fell into it. Every atom was free, with no symmetry. The other functionals' values are single points on that structure and on its crystal's. By our own marks, a film keeps its phase if at most a twentieth of its middle layers' bonds break, as few are new, and as vectors they lie within 0.35 Å of the crystal's on average. A bond that moves by over 1.2 Å counts as broken.", "known_errors": ["We have no measured energy for this sort of ending.", "The crystals' ionisation energies in HSE06, one-shot or self-consistent, against 9 from photoemission on oxides and GaN: 7% off on average (our mark is 10%), and 3 are too large in size; the changes between them are 71% off (mark 50%), and 24 of 27 go the right way. This missed our marks.", "A search with twice the effort, from another seed, found a lower form, by over 0.02 J/m², in 3 of 34 films with an ending or moved ions that keep their phase. The largest gain was 0.09 J/m², or 8% of their mean surface energy.", "The records give the forms so found, but a film with no such start may have missed as much.", "In PBEsol, Quantum ESPRESSO's energies for each area differ from VASP's by 1.1% on average, in 82 of our bare films.", "On average over the 319 of our bare ZrO2 films that had both, one-shot HSE06 differs from self-consistent HSE06 by 0.2% in the energy for each area, +0.05 eV (+0.6%) in the ionisation energy and +0.12 eV (+2.4%) in the gap."], "thickness_at_the_crystal's_density_nm": 2.37, "r²SCAN+rVV10_phase": "Of the 137 bonds that its middle has as cut, it has broken 0, and it has made 0 new. As vectors they lie 0.02 Å from the crystal's. The coordination there is 6.8. So it keeps its phase.", "energies": {"about": "The film's energy over that of its crystal and the gases, for the area of its two faces, so it's their mean. The cell takes up 2 HF and gives off 1 H2O, as free molecules at 0 K.", "surface_energy_J_per_m2": {"r²SCAN+rVV10": 0.996, "r²SCAN": 0.779, "PBEsol": 0.774, "LDA": 0.956, "one-shot HSE06": 0.736, "spread_as_percent_of_the_main_value": 26}, "the_compound's_usual_phase": "monoclinic (P2₁/c)", "the_film's_energy_over_that_phase's_crystal_and_the_gases_meV_per_cation": {"r²SCAN+rVV10": 212.5, "r²SCAN": 189.1, "PBEsol": 190.5, "LDA": 210.7, "one-shot HSE06": 193.8}, "its_own_crystal's_part_of_that_meV_per_cation": {"r²SCAN+rVV10": 34.8, "r²SCAN": 50.0, "PBEsol": 52.3, "LDA": 40.1, "one-shot HSE06": 62.4}, "energy_of_the_change_from_the_bare_film_eV": {"for": "each pair of charges", "r²SCAN+rVV10": -3.914, "r²SCAN": -3.726, "PBEsol": -3.444, "LDA": -3.834, "one-shot HSE06": -3.337, "methods_agree_on_the_sign": "yes"}}, "r²SCAN+rVV10_stress": {"about": "The film's stress beyond its crystal's, as the mean of its two faces. It's positive where a face would shrink, and x is along the cell's first axis.", "surface_stress_N_per_m": {"xx": 4.98, "yy": 3.04, "xy": 0.22}}, "r²SCAN+rVV10_polarisation": {"the_crystal's_bound_charge_by_formal_charges": "0.91 e on each face of the cell (32 μC/cm²), positive on the bottom", "opposite_charge_of_the_moved_ions_e": 1, "cations'_mean_shift_against_the_anions_along_x_y_and_the_normal_A": {"in_the_crystal": [0.205, -0.115, -0.169], "in_the_film's_middle": [0.205, -0.118, -0.181]}, "about_that_shift": "The film's is the crystal's, plus the mean change in each middle cation's offset from the centre of the 8 anions that are its nearest in the unstrained crystal.", "that_shift_in_the_middle_along_the_crystal's_as_percent_of_it": 103}, "levels_eV": {"the_top's_vacuum_over_the_bottom's": {"r²SCAN+rVV10": -0.29, "r²SCAN": -0.29, "PBEsol": -0.24, "LDA": -0.23}, "about_the_edges": "Against the vacuum beside each face. The film's own edges are its last filled and first empty levels, wherever in the film they lie. The crystal's edges are those of the bulk, placed by the mean potential at the middle layers' cations, so they leave out surface states and confinement.", "the_film's_own_edges": {"r²SCAN+rVV10": {"top": {"ionisation_energy": 6.84, "electron_affinity": 2.74}, "bottom": {"ionisation_energy": 7.14, "electron_affinity": 3.03}, "gap": 4.11}, "one-shot HSE06": {"top": {"ionisation_energy": 7.6, "electron_affinity": 2.26}, "bottom": {"ionisation_energy": 7.89, "electron_affinity": 2.55}, "gap": 5.34}}, "the_crystal's_edges": {"r²SCAN+rVV10": {"top": {"ionisation_energy": 7.12, "electron_affinity": 2.73}, "bottom": {"ionisation_energy": 7.41, "electron_affinity": 3.03}, "gap": 4.39}, "one-shot HSE06": {"top": {"ionisation_energy": 7.86, "electron_affinity": 2.26}, "bottom": {"ionisation_energy": 8.15, "electron_affinity": 2.55}, "gap": 5.6}}, "change_in_the_crystal's_ionisation_energy_from_the_bare_film_as_the_faces'_mean": {"r²SCAN+rVV10": -0.15, "one-shot HSE06": -0.15, "methods_agree_on_the_sign": "yes"}}, "r²SCAN+rVV10_structure": {"about": "Coordinations are Hoppe's effective ones, with their weighted bond lengths. An anion's charge is Bader's, with its hydrogens'. A face's anions are those down to 1.2 Å under its outer layer of cations.", "space_group_within_0.05_A": "P1", "its_cut_leaves_two_like_faces": false, "the_crystal": {"coordination": 6.8, "bond_A": 2.148, "bader_charge_e": 2.68, "anions": ["4 O on 3 cations at 2.12 Å, -1.33 e", "4 O on 4 cations at 2.19 Å, -1.35 e"]}, "layers_of_cations_from_the_top": {"coordination": [5.8, 6.7, 6.8, 6.8, 6.8, 6.8, 6.7, 5.9], "bond_A": [2.12, 2.147, 2.147, 2.148, 2.148, 2.149, 2.148, 2.14], "bader_charge_e": [2.66, 2.68, 2.68, 2.68, 2.68, 2.68, 2.68, 2.66]}, "spacings_between_them_A": [2.955, 2.972, 2.966, 2.966, 2.964, 2.959, 2.972], "their_changes_from_the_crystal's_percent": [-0.4, 0.2, 0.0, 0.0, -0.1, -0.2, 0.2], "each_face's_anions_and_any_foreign_ones_inside": {"top": ["1 F on 2 cations at 2.19 Å, -0.79 e", "1 O on 2 cations at 2.00 Å, -1.27 e", "4 O on 3 cations at 2.16 Å, -1.33 e", "2 O on 4 cations at 2.19 Å, -1.34 e"], "bottom": ["1 F on 2 cations at 2.27 Å, -0.77 e", "1 O on 2 cations at 2.01 Å, -1.25 e", "4 O on 3 cations at 2.18 Å, -1.33 e", "2 O on 4 cations at 2.20 Å, -1.35 e"]}, "cell_A": [[7.175, 0.0, 0.0], [3.572, 6.378, 0.0], [0.0, 0.0, 37.3]], "fractional_positions": {"F": "0.2758 0.2116 0.8126; 0.4498 0.7198 0.1874", "O": "0.7608 0.9070 0.8034; 0.3268 0.8137 0.7980; 0.8173 0.2829 0.7976; 0.1666 0.5835 0.7852; 0.6889 0.6317 0.7643; 0.1511 0.1361 0.7548; 0.5327 0.2172 0.7546; 0.9540 0.9005 0.7329; 0.4198 0.5941 0.7247; 0.0051 0.4949 0.7214; 0.4952 0.9409 0.7189; 0.8229 0.2858 0.7040; 0.3495 0.3091 0.6850; 0.8140 0.8127 0.6764; 0.2009 0.8973 0.6743; 0.6066 0.5838 0.6528; 0.0726 0.2875 0.6456; 0.6671 0.1765 0.6423; 0.1547 0.6261 0.6389; 0.4822 0.9692 0.6248; 0.0109 0.9918 0.6054; 0.4728 0.4923 0.5963; 0.8546 0.5857 0.5947; 0.2644 0.2660 0.5736; 0.7314 0.9731 0.5663; 0.3286 0.8585 0.5627; 0.8151 0.3095 0.5593; 0.1419 0.6529 0.5453; 0.6709 0.6760 0.5258; 0.1332 0.1751 0.5167; 0.5136 0.2691 0.5152; 0.9232 0.9494 0.4942; 0.3911 0.6566 0.4868; 0.9889 0.5414 0.4832; 0.4747 0.9932 0.4797; 0.8016 0.3363 0.4659; 0.3306 0.3598 0.4462; 0.7934 0.8581 0.4373; 0.1719 0.9530 0.4357; 0.5831 0.6326 0.4148; 0.0501 0.3414 0.4072; 0.6493 0.2245 0.4038; 0.1342 0.6763 0.4002; 0.4604 0.0207 0.3871; 0.9904 0.0435 0.3668; 0.4537 0.5400 0.3580; 0.8268 0.6387 0.3558; 0.2429 0.3150 0.3349; 0.7057 0.0284 0.3284; 0.3137 0.9077 0.3249; 0.7947 0.3602 0.3204; 0.1170 0.7046 0.3103; 0.6511 0.7267 0.2855; 0.1106 0.2245 0.2780; 0.4888 0.3231 0.2756; 0.8854 0.0008 0.2580; 0.3379 0.7351 0.2532; 0.9793 0.5878 0.2446; 0.4467 0.0478 0.2411; 0.7645 0.4054 0.2236; 0.3135 0.4010 0.2038; 0.0807 0.0475 0.1999; 0.7744 0.8990 0.1994", "Zr": "0.9985 0.9489 0.7842; 0.0051 0.4228 0.7778; 0.4937 0.9637 0.7776; 0.4926 0.4932 0.7772; 0.6827 0.6251 0.7031; 0.6685 0.1150 0.7022; 0.1640 0.1614 0.6988; 0.1511 0.6538 0.6958; 0.3439 0.3047 0.6242; 0.3327 0.7938 0.6211; 0.8216 0.8485 0.6193; 0.8116 0.3358 0.6165; 0.0036 0.9885 0.5446; 0.9924 0.4775 0.5419; 0.4827 0.5309 0.5397; 0.4713 0.0200 0.5369; 0.6638 0.6718 0.4651; 0.6523 0.1609 0.4623; 0.1424 0.2146 0.4601; 0.1312 0.7031 0.4575; 0.3241 0.3545 0.3856; 0.3125 0.8441 0.3830; 0.8028 0.8971 0.3808; 0.7908 0.3863 0.3778; 0.9853 0.0355 0.3065; 0.9711 0.5302 0.3032; 0.4596 0.5815 0.3016; 0.4520 0.0707 0.2987; 0.6430 0.7308 0.2267; 0.1239 0.2691 0.2237; 0.6331 0.2041 0.2235; 0.1177 0.7703 0.2172"}}, "run_times": ["a crystal's r²SCAN+rVV10 relaxation in VASP, with steps from PET-MAD, 2 runs (12 atoms): 274 to 1,361 s each on 16 vCPUs (AMD EPYC).", "a search of the faces with the learned potential PET-MAD, 5 runs (96 to 97 atoms): 288 to 635 s each on 16 vCPUs (AMD EPYC, Intel Xeon).", "a film's r²SCAN+rVV10 relaxation in VASP, with steps from PET-MAD, 9 runs (96 to 97 atoms): 1,145 to 3,536 s each on 32 vCPUs (AMD EPYC, Intel Xeon).", "relaxations with the learned potential PET-MAD, 3 runs (96 to 97 atoms): 54 to 115 s each on 8 vCPUs (AMD EPYC, Intel Xeon).", "a film's single points in VASP, in r²SCAN+rVV10, r²SCAN, PBEsol and the LDA, with Bader's charges by critic2, 2 runs (96 to 97 atoms): 1,887 to 1,956 s each on 32 vCPUs (AMD EPYC).", "a film's one-shot HSE06 single point in VASP, after one in r²SCAN+rVV10, 2 runs (96 to 97 atoms): 1,969 to 3,466 s each on 32 vCPUs (AMD EPYC, Intel Xeon).", "a crystal's single points in VASP, in r²SCAN+rVV10, r²SCAN, PBEsol and the LDA, with Bader's charges by critic2 (12 atoms): 209 s on 8 vCPUs (Intel Xeon).", "a crystal's one-shot HSE06 single point in VASP, after one in r²SCAN+rVV10, 3 runs (12 atoms): 171 to 297 s each on 8 vCPUs (AMD EPYC).", "a crystal's single points in VASP, in r²SCAN+rVV10, r²SCAN, PBEsol and the LDA, with Bader's charges by critic2, 2 runs (12 atoms): 179 to 240 s each on 16 vCPUs (AMD EPYC).", "a molecule's r²SCAN+rVV10 relaxation in VASP, and its single points in the other functionals, 2 runs (2 to 3 atoms): 457 to 496 s each on 16 vCPUs (AMD EPYC)."]}